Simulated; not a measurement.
{"formula": "Cs3U3NpS8", "space_group": "R-3m", "property": "relaxed structure and formation energy", "method": {"name": "r²SCAN+rVV10", "program": "dft", "known_error": "On compounds of Pa to Cm in our tests, with or without rVV10, it missed over 50 measured formation enthalpies by 0.07 to 0.08 eV per atom and 147 volumes by 2.2% on average."}, "notes": ["A learned potential took the relaxation's first steps, and DFT finished it. No distortion of lower symmetry was looked for, except any that an order of spins or orbitals brings, so the crystal may be unstable against one.", "The values with spin–orbit coupling rest on a further run, with no atom moved and the spins started along c. All the others leave it out. With Pa to Cm we haven't tested the coupling's effect on the formation energy against measurement, and it can differ much between functionals and between programs.", "The hull is built from a list of measured and predicted phases of these elements, in the same method. Most of those were relaxed by a learned potential and then loosely by DFT, which in a few left the potential's cell as it was.", "In our tests the cohesive energies of Th to Cm missed by up to 1 eV per atom.", "The states at the Fermi level are averaged over about 0.1 eV.", "A label such as S1 counts that element's sites, in the structure's order.", "The formation energy is relative to bcc Cs, α-U, α-Np and orthorhombic S₈.", "Our list of phases has no other structure of this formula, so none was compared.", "A partly filled 5f shell has several states in r²SCAN, and a calculation can end in one that is up to 0.1 eV per atom above the lowest, with another gap and another ranking of the magnetic orders.", "The moments on uranium and neptunium are the spins alone, without the orbital moment, which opposes the spin and is usually as large or larger. The real moments on uranium and neptunium, and their order, may be quite different, or they may vanish.", "Uranium and neptunium have no stable isotopes, so this crystal is radioactive.", "r²SCAN puts the filled 5f levels of uranium and neptunium too high and the empty ones too low, which can close a gap, and then makes its magnetic order unreliable.", "r²SCAN+rVV10 can give a metal moments that are too large, or that the real one lacks, and can choose the wrong order."], "caution": "Some of these results are doubtful; see the notes after them.", "values": {"formation_energy_eV_per_atom": -1.836, "energy_above_hull_meV_per_atom": 0, "cohesive_energy_eV_per_atom": 5.16, "band_gap_eV": 0.0, "states_at_fermi_level_per_eV_per_atom": 0.25, "unenhanced_sommerfeld_coefficient_mJ_per_K2_per_mol_of_atoms": 0.58, "density_g_per_cm3": 5.62, "volume_Å3_per_atom": 31.65, "magnetic_order": "ferromagnetic", "kind_of_order_is_decided_in_this_method": false, "net_moment_μB_per_formula_unit": 12.0, "formation_energy_with_spin_orbit_eV_per_atom": -1.813, "band_gap_with_spin_orbit_eV": 0.0, "states_at_fermi_level_with_spin_orbit_per_eV_per_atom": 0.27, "dimensions_of_bonding": 3, "is_polar": false, "nearest_neighbours_Å": {"U–S": 2.78, "Np–S": 2.81, "Cs–S": 3.5}, "neighbours": {"Cs": "6 S (2 at 3.50 and 4 at 3.52 Å)", "U": "6 S (4 at 2.78 and 2 at 2.80 Å) [US₆ octahedron, angles 85 to 95°]", "Np": "6 S at 2.81 Å [NpS₆ octahedron, angles 85 to 95°]", "S1": "3 U at 2.80 Å and 3 Cs at 3.50 Å", "S2": "2 U at 2.78 Å, 1 Np at 2.81 Å and 2 Cs at 3.52 Å"}, "lowest_mixture_of_other_formulas": [{"formula": "Cs2U3S6", "space_group": "C2/m", "share_of_atoms": 0.733, "formation_energy_eV_per_atom": -1.802, "structure_is_from": "Alexandria"}, {"formula": "CsNpS2", "space_group": "P6_3/mmc", "share_of_atoms": 0.267, "formation_energy_eV_per_atom": -1.926, "structure_is_from": "Alexandria"}], "energy_above_that_mixture_meV_per_atom": 0}, "structure": {"cell": {"a": 8.222, "c": 24.323}, "sites": [["Cs", "9d", 0.5, 0, 0.5], ["U", "9e", 0.5, 0, 0], ["Np", "3a", 0, 0, 0], ["S", "6c", 0, 0, 0.2722], ["S", "18h", 0.1652, 0.8348, 0.6064]], "relaxed_in": "r²SCAN+rVV10", "before_relaxation": {"source": "a calculated one from the Alexandria database", "space_group": "R-3m", "cell": {"a": 8.115, "c": 24.66}, "sites": [["Cs", "9d", 0.5, 0, 0.5], ["U", "9e", 0.5, 0, 0], ["Np", "3a", 0, 0, 0], ["S", "6c", 0, 0, 0.2728], ["S", "18h", 0.1655, 0.8345, 0.6076]]}}, "notes_on_the_results": {"notes": ["Through its 6 S, U shares edges with 4 U and 2 Np. Through its 6 S, Np shares edges with 6 U. That count leaves out Cs.", "The magnetic order is undecided, since the lowest states are too close to rank with confidence."]}, "run_times": {"relaxation_and_ground_state": ["The learned potential PET-OMat, first guess at the structure, which DFT may not use (15 atoms): 10 s on 4 vCPUs (AMD EPYC).", "r²SCAN+rVV10 single point (15 atoms, 25 k-points, spin-polarised): 6.5 min on 4 vCPUs (Intel Xeon).", "r²SCAN+rVV10 single point, 15 runs (spin-polarised): from 40 s (15 atoms, 256 k-points, light settings) to 35 min (30 atoms, 54 k-points, light settings) on 16 vCPUs, summing to 2.2 h.", "r²SCAN+rVV10 relaxation, 3 runs (spin-polarised): from 3.1 min (15 atoms, 200 k-points, 5 steps) to 8.3 min (30 atoms, 100 k-points, 5 steps) on 16 vCPUs, summing to 15 min.", "r²SCAN+rVV10 single point, with its SCF unconverged (15 atoms, 108 k-points, spin-polarised, light settings): 2.4 min on 16 vCPUs (AMD EPYC).", "r²SCAN+rVV10 single point with band energies, 2 runs (15 atoms, 200 k-points, spin-polarised): 81 s (bands at 35 k-points) and 4.0 min (bands at 65 k-points) on 16 vCPUs.", "r²SCAN+rVV10 single point with density of states (15 atoms, 50 k-points, 400-point k-mesh for the density of states, spin-polarised): 1.8 min on 16 vCPUs (Intel Xeon).", "r²SCAN+rVV10+SOC single point with density of states (15 atoms, 50 k-points, 400-point k-mesh for the density of states): 5.0 min on 16 vCPUs (AMD EPYC).", "Together these used 43 vCPU-hours."]}}